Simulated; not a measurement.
{"formula": "AgC6F5", "space_group": "Cmcm", "property": "point defect", "of": {"defect": "Cl on F's site", "site": ["F", "8g", 0.2429, 0.3996, 0.25]}, "method": {"name": "DD-RSH-CAM supercell at one k-point, with the atoms held where r²SCAN+rVV10 left them after a search in PBEsol, and corrected for its size", "program": "VASP 6.6.1, with our DFT code for the band gap and the permittivities, and pydefect 0.10.1 for the correction"}, "notes": ["Charges from +2 to −2 were calculated, in a supercell of 96 atoms whose images lie 11.0 Å apart. There, at one mean-value k-point, away from Γ, VASP relaxed 18 defect structures with PBEsol, and then, with r²SCAN+rVV10, the best at each charge that the defect held. A relaxation stops, often at its first step in the second functional, once it is predicted to gain under 4 meV more in the first or 8 meV in the second, and that gain is counted. One that runs out of steps may have up to 50 meV left. The size correction (after Kumagai and Oba) uses a static permittivity of 3.0 to 4.1 by axis. Of three sites it is on the one that is lowest at a charge of 0, by 0.07 and 0.16 eV in PBEsol. Its other charges were started only there, and on another site its levels may differ.", "In our tests on seven alkali halides, DD-RSH-CAM's gap was within 0.45 eV of the measured one in five, and 0.8 and 1.3 eV too wide in the two fluorides. So this gap may be too wide, and levels may lie nearer one edge or both than is given.", "The remaining notes are on the crystal's structure and ground state.", "r²SCAN+rVV10 puts Cu's and Ag's filled d levels too high, so such a compound's gap is typically 1 to 2 eV too narrow, and can close."], "caution": "Some of these results are doubtful; see the notes after them.", "values": {"host_band_gap_eV": 5.83, "stable_charges": null, "transition_levels": [{"charges": "0/-2", "above_valence_band_eV": null, "below_conduction_band_eV": null}]}, "structure": {"cell": {"a": 9.677, "b": 11.279, "c": 5.517}, "sites": [["Ag", "4a", 0, 0, 0], ["C", "4c", 0, 0.1503, 0.25], ["C", "4c", 0, 0.4008, 0.25], ["C", "8g", 0.1216, 0.2168, 0.25], ["C", "8g", 0.1239, 0.3393, 0.25], ["F", "4c", 0, 0.5186, 0.25], ["F", "8g", 0.2429, 0.3996, 0.25], ["F", "8g", 0.245, 0.1619, 0.25]], "relaxed_in": "r²SCAN+rVV10", "starting_structure": "a measured one from the Crystallography Open Database"}, "ground_state": {"method": "r²SCAN+rVV10", "program": "our DFT code", "energy_above_hull_meV_per_atom": 391, "magnetic_order": "none"}, "notes_on_the_results": {"notes": ["VASP then ran DD-RSH-CAM on two of the defect's structures and on the perfect cell, with the atoms held. Those are the states that were stable in r²SCAN or might become so, and the hybrid hasn't tested any other charge. The valence-band top is the perfect cell's highest level, moved by r²SCAN's step from its k-point to the true top, and the gap of 5.8 eV is DD-RSH-CAM's by our DFT code. DD-RSH-CAM's share of exact exchange falls from 100% at short range to 33% at long range, which is the inverse of the crystal's electronic permittivity, and is half way between at 0.4 Å.", "As the Fermi level rises through the gap, the defect's charge seems to go from 0 to −2. (0/−2) isn't settled: at a charge of −1, no state was found that holds its hole, but with a calculated band mass of 0.95 free-electron masses that would be bound too tightly for a hydrogen-like model. Whatever that state's energy, the charges 0 and −2 cross 5.35 eV above the valence-band top and 0.49 eV below the conduction-band bottom. The charge of 0 may not be stable at all, since the state at a charge of −1 may lie lower. No positive state was found to be stable in the gap.", "Counting from the valence-band top, the study from r²SCAN+rVV10's energies, in HSE06's gap of 4.0 eV, has (0/−2) unsettled at 3.91 eV.", "At a charge of 0, it has 1 C at 1.70 Å, where F had 1 C at 1.34 Å. At a charge of −2, it has 2 Ag at 2.62 Å, 4 F at 2.92 to 3.06 Å and 4 C at 3.12 to 3.17 Å, where F had 1 C at 1.34 Å and 1 F at 2.68 Å (of which 1 C is now 3.63 Å away), and lies 2.8 Å off the site.", "At a charge of −2, DD-RSH-CAM leaves a force of 0.9 eV/Å, net of any in the perfect cell, on an atom, so that state might gain up to some tenths of an eV by relaxing.", "At a charge of −2 it has moved so far that it is really an interstitial beside a vacancy. An electron that might trap itself beside it wasn't sought. Only the nearest neighbours are listed, so longer bonds may be left out."], "on_the_method": {"known_error": "This sort of defect wasn't checked systematically, but donors' levels deeper than 0.1 eV were 0.4 eV from measured ones on average, and anion vacancies' 0.2 eV."}}, "run_times": {"this_property": ["Our DFT code, r²SCAN DFPT permittivity and Born charges with their ground state (24 atoms, 32 k-points, further k-points of its own for the field's response): 15 s on 16 vCPUs (AMD EPYC).", "Our DFT code, RPA@r²SCAN dielectric matrix at one q-point with its ground state (24 atoms, 2 k-points, 1,256 empty bands, 150 eV screening cutoff): 26 s on 16 vCPUs (AMD EPYC).", "Our DFT code, DD-RSH-CAM single point (24 atoms, 16 k-points): 43 s on 16 vCPUs (AMD EPYC).", "Our DFT code, DD-RSH-CAM's screened stand-in single point with band energies (24 atoms, 16 k-points, bands at 2 k-points): 63 s on 16 vCPUs (AMD EPYC).", "Our DFT code, r²SCAN single point, 2 runs (24 atoms): 12 s (32 k-points) and 21 s (128 k-points) on 4 vCPUs (AMD EPYC).", "Our DFT code, r²SCAN single point with band energies (24 atoms, 32 k-points, bands at 56 k-points): 11 s on 16 vCPUs (AMD EPYC).", "Our DFT code, r²SCAN single point with band energies, 2 runs (24 atoms, 32 k-points): 14 s (bands at 15 k-points) and 16 s (bands at 21 k-points) on 4 vCPUs (AMD EPYC).", "Our DFT code, HSE06 single point with band energies (24 atoms, 16 k-points, bands at 2 k-points): 45 s on 16 vCPUs (AMD EPYC).", "Our DFT code, r²SCAN single point with band energies (24 atoms, 64 k-points, bands at 4 k-points): 19 s on 4 vCPUs (AMD EPYC).", "Our DFT code, r²SCAN DFPT Γ-point phonons, permittivity and Born charges with their ground state (24 atoms, 32 k-points, further k-points of its own for the field's response): 47 s on 16 vCPUs (AMD EPYC).", "pydefect, finite-size charge corrections, 14 runs: 2 to 4 s each on 4 vCPUs (AMD EPYC), summing to 35 s.", "Its runs, timed or not, include those on the perfect crystal, and the semilocal search for the defect's structures."]}}